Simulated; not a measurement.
{"formula": "Cs3As", "space_group": "P6_3cm", "property": "band gap under pressure", "method": {"name": "r²SCAN+rVV10, from cells of slightly less and more volume with the shape and atoms relaxed, at 0 K", "program": "dft", "known_error": "In our tests of r²SCAN on nine mostly stiff crystals without moments, the gap's dE/d ln V was on average 1.0 eV from the measured one and its dE/dP 7 meV per GPa, though a soft crystal's error per GPa can be many times that."}, "caution": "The crystal's structure or ground state is in some doubt; see the notes after the results.", "values": {"gap_slope_with_pressure_meV_per_GPa": 218, "gap_slope_with_log_volume_eV": -2.45, "least_direct_gap_slope_with_log_volume_eV": -2.3, "hydrostatic_bulk_modulus_GPa": 11.2}, "structure": {"cell": {"a": 10.652, "c": 11.097}, "sites": [["Cs", "2a", 0, 0, 0], ["Cs", "4b", "1/3", "2/3", 0.1554], ["Cs", "6c", 0.29, 0, 0.2556], ["Cs", "6c", 0.3705, 0, 0.926], ["As", "6c", 0.3271, 0, 0.5894]], "relaxed_in": "r²SCAN+rVV10", "starting_structure": "a measured one from the Crystallography Open Database"}, "ground_state": {"method": "r²SCAN+rVV10", "program": "dft", "energy_above_hull_meV_per_atom": 0, "band_gap_eV": 0.39, "magnetic_order": "none"}, "notes_on_the_results": {"notes": ["With 1% less and more volume (steps of 0.01 in ln V), and the shape and atoms relaxed, the pressure changes by +0.11 and −0.11 GPa, which is a bulk modulus of 11.2 GPa. Each 1% of volume changes a by 0.35% and c by 0.29%.", "The r²SCAN+rVV10 gap changes by +26 meV when squeezed and by −23 meV when stretched, so dE/d ln V is −2.45 eV and dE/dP is 218.3 meV per GPa.", "The least direct gap changes by +25 meV when squeezed and by −21 meV when stretched, so its dE/d ln V is −2.30 eV and its dE/dP is 205.6 meV per GPa.", "The remaining notes are on the crystal's structure and ground state.", "In r²SCAN+rVV10, a gap as narrow as this crystal's is often half the real one, or less."]}, "run_times": {"this_property": ["r²SCAN+rVV10 relaxation in a fixed cell, 5 runs (24 atoms, 4×4×4 k-mesh): from 16 s (1 step) to 51 s (4 steps) on 16 vCPUs (AMD EPYC), summing to 2.7 min.", "r²SCAN+rVV10 single point with band energies, 3 runs (24 atoms, 3×3×3 k-mesh, bands at 25 k-points): 29 to 37 s each on 16 vCPUs (AMD EPYC), summing to 99 s.", "Together these used 69 vCPU-minutes."]}}